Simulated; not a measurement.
{"formula": "SrCa2La", "space_group": "R-3m", "property": "magnetic ground state among collinear orders", "method": {"name": "r²SCAN", "program": "dft", "known_error": "On metals with no moment on V to Ni or in an f shell in our tests, it told rightly whether a magnet has a net moment or is an antiferromagnet in 4 of 7, gave moments to 7 of 18 that have no magnetic order, and made weak magnets' moments several times too large. Its competing phases and elements may have used any of our builds. Put on one zero, their energies agreed within 0.13 meV per atom in nine of ten, but about one magnetic run in fifty ended in another state."}, "notes": ["The moments are spins alone, and a site's is that within a sphere whose radius is about 0.4 of its atom's shortest bond.", "r²SCAN can give a metal moments that are too large, or that the real one lacks, and can choose the wrong order."], "caution": "Some of these results are doubtful; see the notes after them.", "structure": {"cell": {"a": 3.954, "c": 39.797}, "sites": [["Sr", "3a", 0, 0, 0], ["Ca", "6c", 0, 0, 0.247], ["La", "3b", 0, 0, 0.5]], "relaxed_in": "r²SCAN", "starting_structure": "a calculated one from the Alexandria database"}, "values": {"magnetic_order": "antiferromagnetic", "kind_of_order_is_decided_in_this_method": true, "net_moment_μB_per_formula_unit": 0.0, "site_moments_μB": {"La": [0.25, -0.25]}}, "ground_state": {"method": "r²SCAN", "program": "dft", "energy_above_hull_meV_per_atom": 65}, "notes_on_the_results": {"notes": ["By their coarse meshes of k-points, the list's energies can be several meV off.", "Spins are parallel out to 11.86 Å, and opposed in all of the La–La pairs at 13.46 Å and in none at 13.70 Å. The spins form alternating (001) layers, 13.3 Å apart.", "This is the lowest state found from five collinear starts. The list's distances and energies, per La, are from rougher runs with fewer k-points, on the structure relaxed from parallel spins. With the two compared states relaxed and with the full k-points, this state lies 31 meV per La below parallel spins."]}}